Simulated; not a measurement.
{"formula": "Gd2HfO5", "space_group": "Pnma", "property": "altermagnetism and spin splitting", "method": {"name": "r²SCAN", "program": "dft", "known_error": "Its classing of a given order agreed with a second analysis for all 137 antiferromagnets in our tests, so it is as sure as the calculated order and structure."}, "notes": ["These values belong to the calculated collinear order, which may well not be the real one, and another order would have others.", "The values leave out spin–orbit coupling.", "The remaining notes are on the crystal's structure and ground state.", "The gap in r²SCAN is typically 20 to 30% too narrow, by our tests.", "r²SCAN can choose the wrong magnetic order, or give one to a crystal that really has none."], "caution": "The crystal's structure or ground state is in some doubt; see the notes after the results.", "structure": {"cell": {"a": 10.725, "b": 3.777, "c": 11.619}, "sites": [["Gd", "4c", 0.1239, 0.25, 0.2257], ["Gd", "4c", 0.131, 0.25, 0.5606], ["Hf", "4c", 0.1657, 0.25, 0.8884], ["O", "4c", 0.2325, 0.25, 0.0522], ["O", "4c", 0.2472, 0.25, 0.7331], ["O", "4c", 0.2635, 0.25, 0.3905], ["O", "4c", 0.4902, 0.25, 0.6509], ["O", "4c", 0.4988, 0.25, 0.1049]], "relaxed_in": "r²SCAN", "starting_structure": "a calculated one from the Alexandria database"}, "values": {"is_altermagnet": false, "largest_spin_moment_within_a_sphere_μB": 6.88, "best_other_order_less_best_altermagnet_meV_per_magnetic_atom": -0.6}, "ground_state": {"method": "r²SCAN", "program": "dft", "energy_above_hull_meV_per_atom": 49, "magnetic_order": "antiferromagnetic", "kind_of_order_is_decided_in_this_method": false}, "notes_on_the_results": {"notes": ["In the calculated order, spins are opposed in all of the Gd2–Gd2 pairs at 3.67 Å and in all of the Gd1–Gd2 pairs at 3.76 Å. An element's sites are numbered as they come in the structure. The real crystal's pattern can be another.", "It isn't an altermagnet, since an inversion takes one spin's atoms to the other's, which makes the two spins' bands the same at every k-point. Of the orders that were searched, the best altermagnet lies 0.6 meV per Gd higher. That compares the best order of each sort on the structure and k-points of the search's rougher runs, and so leaves out what each gains by relaxing.", "The remaining notes are on the crystal's structure and ground state.", "The magnetic order is undecided, since the lowest states are too close to rank with confidence."]}}